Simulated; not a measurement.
{"step": "CuI* → Cu* + I*", "face": "Cu(111)", "about": "Part of a network of reactions for the thermal atomic layer deposition of Cu on itself. The slab was cut from the crystal at rev-vdW-DF2's lattice (a = 3.608 Å), and is 6.2 Å thick, with its lowest 50% of atoms held. In rev-vdW-DF2's tests of this slab with Cl, CO and an adatom, a finer k-mesh than the energies' moved an energy of adsorption by up to 0.02 eV (1.4%), a wider cell (where the site was the same) by 0.03 eV (2.2%), and more held layers by 0.04 eV (3.0%), where the percentages are of those energies' mean size.", "method": "Plane-wave PAW DFT in our DFT code. rev-vdW-DF2 made the structures and vibrations, from starts that learned potentials proposed, and r²SCAN+rVV10, optB88-vdW and RPBE are single points on those structures. optB88-vdW is close kin to rev-vdW-DF2, so their agreement shows little, and RPBE has no dispersion, so it binds large fragments too weakly. A star marks what is adsorbed. Each fragment is alone in its cell on a clean face, where a film that grows is crowded and rough. Energies are electronic, with no zero-point energy unless they say so. The slab is Cu64, with its lowest 32 atoms held, in a cell of 0.90 nm² by 22.5 Å, with a dipole correction. Its k-mesh is 2×2 shifted for structures and 4×4 shifted for energies, which are extrapolated from a Gaussian smearing of 0.2 eV. Each energy had a search for lower electronic states. rev-vdW-DF2's also tested for a magnet, and the other methods have spin only where it found one. Wavenumbers are with the slab held still, so by the reduced mass the stretch of a bond to one of its atoms is too low, by up to about half where that atom is much the lighter. Reactants and products are each at their lowest found, and apart, from runs that aren't among those timed here. For a metal complex that any cycle doses, a whole silane, H2, O2, O3 and N2O, that is only among the forms in which it lands from the gas. Free molecules and solids were relaxed in rev-vdW-DF2 too, in cells and meshes of their own, and each method has one cutoff for them and the slab. Atoms count as bonded within 1.22 times the sum of their covalent radii plus 0.1 Å, and hollows of different stacking aren't told apart.", "search": "The learned potential PET-MAD began 18 scans and 40 guesses with the bonds half made, and refined the lowest, which it also tried at 24 other places. Another learned potential climbed from 32 copies of the lowest tops. DFT tried 3 of the lowest paths, and a lower one may exist. Moves between sites and conformers are taken to be faster than the step. One calculator jumped between all these structures, which is the likely cause of any warning on its trajectory's energy.", "known_errors": ["Against 15 barriers of small molecules on Ru, Rh, Ir and NiAl, derived from measurements (three are those of functionals that match molecular beams, one of them RPBE), the mean absolute error was 0.41 eV (46% of the mean size) in rev-vdW-DF2, 0.50 (55%) in r²SCAN+rVV10, 0.35 (39%) in optB88-vdW and 0.16 (18%) in RPBE. On average rev-vdW-DF2 put the 7 from the gas 0.56 eV (77%) too low, the 5 splittings on the surface 0.29 eV (31%) too low and the 3 recombinations 0.28 eV (22%) too high. In rev-vdW-DF2, 29 differences between them of over 0.2 eV (0.87 on average) were 58% off, and 86% had the right sign. So rev-vdW-DF2 missed our pass mark (0.2 eV and 25%, with differences under 50% off and 85% right in sign). RPBE met it. Trends between faces are barely tested. No measured case had a halogen, a precursor or a large ligand, or was on Mo or a silicide.", "In all 26 whole reactions that were checked against tabulated enthalpies (of metal halides, carbonyls and RuO₄), all four methods put the way from the gaseous precursor to the film too far uphill, by a mean 1.6 to 1.9 eV a molecule (47% to 57% of the mean size). Their spread doesn't show this error, and how it's shared among the steps is unknown.", "A random 162 steps were searched again on PET-MAD alone, about three times as hard and from another seed. In rev-vdW-DF2 its top was over 0.1 eV lower (about 14% of a typical barrier) in 24, and that much higher in 11. Only 10 of the lower ones were converged saddles that lead to the products, and those were at most 0.5 eV lower.", "As a test of the program alone, VASP made r²SCAN+rVV10 single points on the same structures for 1099 steps of smaller fragments without spin. Its barriers differed from our DFT code's by a mean 0.004 eV (0.6% of their mean size), and by at most 0.03."], "outcome": "The top is a saddle that was converged on DFT's forces, with a negative curvature along its mode. DFT relaxations from its two sides gave the structures before and after it. Those could stop at 0.05 eV/Å, so either may be a shelf and no true minimum.", "top_above_the_reactants_eV": {"rev-vdW-DF2": 0.12, "r²SCAN+rVV10": 0.14, "optB88-vdW": 0.12, "RPBE": 0.15, "range": "0.03 eV, 23% of their mean size (0.02 eV without RPBE)"}, "top_above_the_free_molecule_eV": {"rev-vdW-DF2": -2.49, "r²SCAN+rVV10": -2.99, "optB88-vdW": -2.49, "RPBE": -1.57, "range": "1.42 eV, 60% of their mean size (0.50 eV without RPBE)", "signs": "agree"}, "reaction_energy_eV": {"rev-vdW-DF2": 0.04, "r²SCAN+rVV10": 0.05, "optB88-vdW": 0.04, "RPBE": 0.04, "range": "0.01 eV, of values near zero (0.01 eV without RPBE)", "signs": "agree"}, "rates": {"about": "By transition-state theory, at kT/h over the highest in free energy of the top and the two sides, with no tunnelling, diffusion or count of equivalent paths. Where two fragments meet, a constant is per site, and is to be multiplied by both coverages. The adsorbate's atoms vibrate harmonically on a rigid slab, with imaginary modes and those under 50 cm⁻¹ raised to that, which understates the entropy of what is loosely bound.", "°C": [200, 300, 400], "forward": {"rev-vdW-DF2_zero_point_change_to_the_top_eV": -0.01, "rev-vdW-DF2_prefactor_over_the_top_at_300_°C_per_s": "1.8e+12", "log10_rate_constant_per_s": {"rev-vdW-DF2": [11.0, 11.2, 11.4], "r²SCAN+rVV10": [10.8, 11.1, 11.2], "optB88-vdW": [11.0, 11.2, 11.4], "RPBE": [10.7, 11.0, 11.2], "range": [0.3, 0.2, 0.2], "range_without_RPBE": [0.2, 0.1, 0.2]}}, "backward": {"rev-vdW-DF2_zero_point_change_to_the_top_eV": 0.0, "rev-vdW-DF2_prefactor_over_the_top_at_300_°C_per_s": "1.8e+12", "log10_rate_constant_per_s": {"rev-vdW-DF2": [11.4, 11.5, 11.7], "r²SCAN+rVV10": [11.4, 11.5, 11.6], "optB88-vdW": [11.4, 11.6, 11.7], "RPBE": [11.2, 11.4, 11.5], "range": [0.2, 0.2, 0.2], "range_without_RPBE": [0.0, 0.1, 0.1]}}, "from_the_gas": {"about": "Of an ideal gas that is trapped at every collision, and then either leaves or takes this step, on 15 sites a nm².", "collisions_per_site_and_s_at_10_Pa": [5900.0, 5300.0, 4900.0], "log10_chance_per_collision": {"rev-vdW-DF2": [0.0, 0.0, 0.0], "r²SCAN+rVV10": [0.0, 0.0, 0.0], "optB88-vdW": [0.0, 0.0, 0.0], "RPBE": [0.0, 0.0, 0.0], "range": [0.0, 0.0, 0.0], "range_without_RPBE": [0.0, 0.0, 0.0]}}}, "in_rev-vdW-DF2": {"apart": {"CuI*": "Cu to 3 Cu; I to 2 Cu", "Cu*": "Cu to 3 Cu", "I*": "I to 3 Cu"}, "along_the_path": {"before": {"eV_against_the_top_on_the_structures_mesh": -0.13, "parting_Cu1–I2_Å": 2.6, "bonded": "Cu to 3 Cu; I to 2 Cu"}, "top": {"eV_against_the_top_on_the_structures_mesh": 0.0, "parting_Cu1–I2_Å": 3.35, "bonded": "Cu to 3 Cu; I to 3 Cu"}, "after": {"eV_against_the_top_on_the_structures_mesh": -0.03, "parting_Cu1–I2_Å": 3.94, "bonded": "Cu to 3 Cu; I to 3 Cu"}}, "at_the_top": {"bonds_to_the_slab_Å": {"Cu1–Cu(s)": [2.36, 2.41, 2.42], "I2–Cu(s)": [2.65, 2.66, 3.0]}, "bader_charge_e": -0.23, "bader_charges_e": {"Cu1": 0.06, "I2": -0.28}, "work_function_eV": {"clean": 5.02, "with_it": 4.72}, "d_band_centre_of_the_bonded_atoms_when_clean_eV": -2.44, "largest_move_of_a_slab_atom_Å": 0.07, "wavenumbers_cm-1": "34i 48 69 87 104 177", "structure_Å": "Cu1 0.00 0.00 1.86; I2 -1.17 -3.10 2.32; Cu(s) -1.23 -0.61 -0.06; Cu(s) 1.39 -0.61 -0.01; Cu(s) 0.09 1.59 0.04; Cu(s) -1.19 -5.06 0.04; Cu(s) -2.51 -2.83 0.03; Cu(s) 0.13 -2.83 0.02"}}, "run_times": ["a search for a fragment's poses with the learned potential PET-MAD (66 atoms): 137 s on 16 vCPUs (AMD EPYC).", "a search for a step's saddles with the learned potential PET-MAD (66 atoms): 245 s on 16 vCPUs (AMD EPYC).", "rev-vdW-DF2 search for a saddle and its ends in our DFT code, with the learned potential PET-MAD choosing the steps, 2 runs (66 atoms): 403 to 603 s each on 16 vCPUs (AMD EPYC).", "rev-vdW-DF2 relaxation of a slab in our DFT code (64 atoms): 33 s on 16 vCPUs (AMD EPYC).", "rev-vdW-DF2 single point on a slab in our DFT code, with a search for lower electronic states, 3 runs (64 to 66 atoms): 61 to 339 s each on 16 vCPUs (AMD EPYC, Intel Xeon).", "r²SCAN+rVV10 single point on a slab in our DFT code, with a search for lower electronic states, 2 runs (64 to 66 atoms): 156 to 272 s each on 16 vCPUs (AMD EPYC).", "optB88-vdW single point on a slab in our DFT code, with a search for lower electronic states, 2 runs (64 to 66 atoms): 51 to 174 s each on 16 vCPUs (AMD EPYC, Intel Xeon).", "RPBE single point on a slab in our DFT code, with a search for lower electronic states, 2 runs (64 to 66 atoms): 42 to 167 s each on 16 vCPUs (AMD EPYC, Intel Xeon).", "searches for saddles and their ends with a learned potential, and not DFT (66 atoms): 11 s on one shared H100.", "rev-vdW-DF2 force constants of an adsorbate by finite differences in our DFT code (66 atoms): 221 s on 16 vCPUs (AMD EPYC)."]}